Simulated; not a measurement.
{"formula": "CuCo2(AsO4)2", "space_group": "P-1", "property": "lattice thermal conductivity", "of": {"temperature_K": 600}, "method": {"name": "the phonons' Boltzmann equation with three-phonon, four-phonon and isotope scattering but none by spins, and wave-like tunnelling between branches, on forces from r²SCAN+U", "program": "The DFT code, phono3py 4.13 and FourPhonon 1.3, with our own scripts for the force constants", "known_error": "In our test of r²SCAN near 300 K on 44 crystals that are bonded in three dimensions, it lay typically 13% above single crystals' measured values and 50% above polycrystals', and one in ten was off by a factor of 2. None of those was a metal or a magnet, or held hydrogen."}, "notes": ["The crystal is taken as perfectly ordered, and any mixing of its elements on one kind of site, as in a solid solution, would usually lower the conductivity, and greatly if their masses differ widely.", "The conductivity is a mean over directions, for the perfect lattice as it is at 0 K, whether or not that survives to this temperature.", "The force constants were fitted to the forces in 70 randomly displaced supercells, with Born charges found by perturbation theory with PBEsol+U, on the crystal as relaxed in that, with a U of 3.32 eV on Co and 7 eV on Cu.", "The forces are those of the antiferromagnetic state that was calculated, at 0 K. Heat that the spins carry is left out, and so is their scattering of phonons. That scattering would lower the lattice's part, above all where the spins are disordered. In our test at 300 K, MnF₂, MnO and MnTe, and NiO and Fe₂O₃ with a U, came out at 0.7 to 1.4 times their measured conductivities, but Cr₂O₃ at 3.4 times.", "The strongest bonds set the cubic forces' share, which says little of a loosely held atom.", "The carriers' medians are weighted by the heat that each mode carries, and that of the free path needn't be the product of the other two. These medians follow whichever modes still carry the heat, so more scattering can raise them.", "Branches are counted from the lowest at each wavevector.", "The phonons' mesh has 693 wavevectors, and a listed mode's share of the heat is that of all its equivalent wavevectors together. The modes nearest Γ also stand for the longer waves that the mesh misses, so their shares, and those of the lowest frequencies, depend on the mesh.", "Tunnelling between branches is in the conductivity, and is left out of the shares of the heat and of the medians.", "An element's sites are numbered in the order in which the structure lists them.", "The heat capacity and the diffusivity too are the vibrations' alone.", "Wavevectors q are in the reciprocal axes of the conventional cell.", "The remaining notes are on the crystal's structure and ground state.", "r²SCAN+U can choose the wrong magnetic order, or give one to a crystal that really has none."], "caution": "The crystal's structure or ground state is in some doubt; see the notes after the results.", "structure": {"cell": {"a": 5.038, "b": 5.325, "c": 6.673, "alpha": 70.48, "beta": 86.47, "gamma": 68.42}, "sites": [["Cu", "1a", 0, 0, 0], ["Co", "2i", 0.2774, 0.2358, 0.3226], ["As", "2i", 0.3655, 0.3575, 0.7837], ["O", "2i", 0.1402, 0.6907, 0.6595], ["O", "2i", 0.2336, 0.2054, 0.0147], ["O", "2i", 0.3108, 0.6323, 0.1629], ["O", "2i", 0.405, 0.1521, 0.6281]], "relaxed_in": "r²SCAN+U (U = 2.3 eV on Co)", "starting_structure": "a calculated one from the Open Quantum Materials Database"}, "values": {"conductivity_W_per_m_K": 3.6, "conductivity_by_axis_W_per_m_K": {"a": 4.4, "b": 3.7, "c": 3.2}, "principal_conductivities_W_per_m_K": [2.5, 3.6, 4.7], "isotopically_pure_conductivity_W_per_m_K": 3.6, "conductivity_in_100_nm_grains_W_per_m_K": 2.9, "conductivity_by_axis_within_one_100_nm_grain_W_per_m_K": {"a": 3.4, "b": 3.0, "c": 2.6}, "frequency_below_which_heat_is_carried_in_100_nm_grains_cm-1": {"50%": 71, "90%": 188}, "percent_of_heat_by_the_lowest_three_branches_in_100_nm_grains": 71, "lattice_thermal_diffusivity_mm2_per_s": 1.2, "isochoric_heat_capacity_MJ_per_m3_K": 3.13, "heat_carriers": {"median_free_path_nm": 19, "median_speed_km_per_s": 2.7, "median_lifetime_ps": 5.4, "percent_of_heat_capacity_that_carries_half_the_heat": 0.91}, "frequency_below_which_heat_is_carried_cm-1": {"50%": 61, "90%": 165}, "percent_of_heat_by_frequency_cm-1": {"0 to 25": 12, "25 to 50": 29, "50 to 75": 23, "75 to 100": 12, "100 to 125": 7, "125 to 150": 5, "150 to 175": 4, "175 to 200": 2, "200 to 225": 1, "225 to 250": 1, "over 250": 5}, "percent_of_heat_by_branch": {"1": 28, "2": 28, "3": 21, "4": 4, "5": 3, "6": 2, "7 to 39": 14}, "modes_that_carry_the_most_heat": [{"branch": 3, "at": "q = (1/11, 0, 0)", "equivalent_wavevectors": 2, "frequency_cm-1": 41, "speed_km_per_s": 6.4, "lifetime_ps": 13, "percent_of_heat": 2.1}, {"branch": 2, "at": "q = (0, 0, 1/7)", "equivalent_wavevectors": 2, "frequency_cm-1": 24, "speed_km_per_s": 3.5, "lifetime_ps": 37, "percent_of_heat": 2.1}, {"branch": 2, "at": "q = (1/11, 0, 0)", "equivalent_wavevectors": 2, "frequency_cm-1": 21, "speed_km_per_s": 3.2, "lifetime_ps": 48, "percent_of_heat": 1.9}, {"branch": 3, "at": "q = (1/11, 1/9, 0)", "equivalent_wavevectors": 2, "frequency_cm-1": 44, "speed_km_per_s": 5.5, "lifetime_ps": 13, "percent_of_heat": 1.7}, {"branch": 2, "at": "q = (0, 1/9, 0)", "equivalent_wavevectors": 2, "frequency_cm-1": 25, "speed_km_per_s": 3.5, "lifetime_ps": 29, "percent_of_heat": 1.6}, {"branch": 1, "at": "q = (1/11, 0, 0)", "equivalent_wavevectors": 2, "frequency_cm-1": 17, "speed_km_per_s": 2.6, "lifetime_ps": 61, "percent_of_heat": 1.6}, {"branch": 3, "at": "q = (0, 1/9, 0)", "equivalent_wavevectors": 2, "frequency_cm-1": 40, "speed_km_per_s": 5.3, "lifetime_ps": 11, "percent_of_heat": 1.4}, {"branch": 1, "at": "q = (0, 1/9, 0)", "equivalent_wavevectors": 2, "frequency_cm-1": 21, "speed_km_per_s": 2.7, "lifetime_ps": 43, "percent_of_heat": 1.4}], "heat_capacity_weighted_anharmonic_linewidth_percent_of_frequency": 4.0, "cubic_forces_at_classical_thermal_displacements_percent_of_harmonic": 23, "four_phonon_percent_of_heat_carrying_phonons_scattering": 14, "tunnelling_percent_of_conductivity": 13}, "ground_state": {"method": "r²SCAN+U", "program": "dft", "energy_above_hull_meV_per_atom": 0, "magnetic_order": "antiferromagnetic"}, "notes_on_the_results": {"notes": ["The direction of the lowest principal value lies 25° from the normal to a and b.", "The conductivity would be 15% higher without four-phonon scattering, and 1% lower in the relaxation-time approximation.", "Our own correction for the longest sound waves, which phono3py's mesh samples poorly, gives 11% of the conductivity.", "The grains' walls are taken to scatter every phonon. The conductivity in grains includes 0.47 W/(m K) of tunnelling, which was calculated again with the walls' scattering added to the modes' widths. The values by axis within one grain include tunnelling.", "Tunnelling isn't calculated again for the mean values without four-phonon scattering and with one isotope of each element, but is held at 0.47 W/(m K).", "By the fitted force constants, the lowest optical mode at Γ is 102 cm⁻¹, moving the atoms mostly along b, with 46% of its kinetic energy on O (23% on O1 and 19% on O4), 27% on As and 27% on Co; and the lowest mode of the waves that double the cell, at q = (0, 0, 1/2), is 46 cm⁻¹, with 31% of its kinetic energy on As, 29% on Co, 23% on O and 17% on Cu. A mode can be low because its atoms are heavy, so these shares needn't show which atom is held most loosely.", "A separate calculation of its harmonic spectrum, by frozen waves, found no imaginary mode at its own wavevectors.", "The remaining notes are on the crystal's structure and ground state.", "The crystal has moments on Cu, which has no U, and in our tests on such compounds the gap in r²SCAN+U was typically a third of HSE06's."]}, "run_times": {"this_property": ["Drawing of randomly displaced supercells: 3 s on 4 vCPUs (Intel Xeon).", "r²SCAN+U single point, 74 runs (spin-polarised): from 62 s (78 atoms, 2×2×2 k-mesh) to 5.0 min (130 atoms, 12 k-points) on 16 vCPUs (AMD EPYC), summing to 3.2 h.", "PBEsol+U single point, 3 runs (26 atoms, spin-polarised): from 10 s (32 k-points) to 32 s (160 k-points) on 16 vCPUs (AMD EPYC), summing to 52 s.", "PBEsol+U search for the lowest filling of the orbitals (26 atoms, 9 k-points, spin-polarised, light settings): 76 s on 4 vCPUs (AMD EPYC).", "PBEsol+U relaxation (26 atoms, 32 k-points, spin-polarised, 6 steps): 19 s on 16 vCPUs (AMD EPYC).", "PBEsol+U single point with band energies, 3 runs (26 atoms, 160 k-points, spin-polarised): from 27 s (bands at 15 k-points) to 47 s (bands at 131 k-points) on 16 vCPUs (AMD EPYC), summing to 1.8 min.", "PBEsol+U DFPT permittivity and Born charges with their ground state (26 atoms, 72 k-points, 480-point k-mesh for the field's response in a reduced basis, spin-polarised): 18 min on 32 vCPUs (Intel Xeon).", "phono3py and FourPhonon, phonon Boltzmann transport with three-phonon scattering and randomly sampled four-phonon processes, after a fit of force constants to given forces (13 atoms, 693 three-phonon q-points): 9.8 min on 16 vCPUs (AMD EPYC).", "Together these used 63 vCPU-hours."]}}